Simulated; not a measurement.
{"formula": "Sc5HfPd4", "space_group": "P4/mmm", "property": "relaxed structure and formation energy", "method": {"name": "r²SCAN", "program": "dft", "known_error": "On alloys and other crystals with few anions or none in our tests, it missed measured formation enthalpies by 0.05 eV per atom and volumes by 1.5% on average. Its competing phases and elements may have used any of our builds. Put on one zero, their energies agreed within 0.13 meV per atom in nine of ten, but about one magnetic run in fifty ended in another state."}, "notes": ["A learned potential took the relaxation's first steps, and DFT finished it. No distortion of lower symmetry was looked for, except any that an order of spins or orbitals brings, so the crystal may be unstable against one.", "The values with spin–orbit coupling rest on a further run, with no atom moved. All the others leave it out.", "The hull is built from a list of measured and predicted phases of these elements, in the same method. Most of those were relaxed by a learned potential and then loosely by DFT, which in a few left the potential's cell as it was.", "In our tests the cohesive energies of 22 transition metals missed by 0.4 eV per atom on average, and a compound carries its elements' errors in proportion.", "The states at the Fermi level are averaged over about 0.1 eV.", "A label such as Sc1 counts that element's sites, in the structure's order.", "The formation energy is relative to hcp Sc (ferromagnetic in r²SCAN, unlike the real metal; the moments lower that metal by about 40 meV per Sc atom), hcp Hf and fcc Pd (ferromagnetic in r²SCAN, unlike the real metal; the moments lower that metal by about 10 meV per Pd atom).", "Our list of phases has no other structure of this formula, so none was compared."], "structure": {"cell": {"a": 3.28, "c": 17.578}, "sites": [["Sc", "1a", 0, 0, 0], ["Sc", "2g", 0, 0, 0.1889], ["Sc", "2g", 0, 0, 0.3764], ["Hf", "1d", 0.5, 0.5, 0.5], ["Pd", "2h", 0.5, 0.5, 0.0949], ["Pd", "2h", 0.5, 0.5, 0.2808]], "relaxed_in": "r²SCAN", "before_relaxation": {"source": "a calculated one from the Alexandria database", "space_group": "P4/mmm", "cell": {"a": 3.287, "c": 17.688}, "sites": [["Sc", "1a", 0, 0, 0], ["Sc", "2g", 0, 0, 0.1903], ["Sc", "2g", 0, 0, 0.3789], ["Hf", "1d", 0.5, 0.5, 0.5], ["Pd", "2h", 0.5, 0.5, 0.0955], ["Pd", "2h", 0.5, 0.5, 0.2822]]}}, "values": {"formation_energy_eV_per_atom": -0.705, "energy_above_hull_meV_per_atom": 38, "cohesive_energy_eV_per_atom": 5.0, "band_gap_eV": 0.0, "states_at_fermi_level_per_eV_per_atom": 0.71, "unenhanced_sommerfeld_coefficient_mJ_per_K2_per_mol_of_atoms": 1.67, "density_g_per_cm3": 7.28, "volume_Å3_per_atom": 18.92, "magnetic_order": "none", "formation_energy_with_spin_orbit_eV_per_atom": -0.704, "band_gap_with_spin_orbit_eV": 0.0, "states_at_fermi_level_with_spin_orbit_per_eV_per_atom": 0.71, "dimensions_of_bonding": 3, "is_polar": false, "nearest_neighbours_Å": {"Sc–Pd": 2.83, "Sc–Hf": 3.18}, "neighbours": {"Sc1": "8 Pd at 2.86 Å and 6 Sc (4 at 3.28 and 2 at 3.32 Å)", "Sc2": "8 Pd (4 at 2.83 and 4 at 2.85 Å) and 6 Sc (4 at 3.28, 1 at 3.30 and 1 at 3.32 Å)", "Sc3": "4 Pd at 2.86 Å, 4 Hf at 3.18 Å and 5 Sc (4 at 3.28 and 1 at 3.30 Å)", "Hf": "8 Sc at 3.18 Å and 4 Hf at 3.28 Å [cuboctahedron]", "Pd1": "8 Sc (4 at 2.85 and 4 at 2.86 Å) and 6 Pd (1 at 3.27, 4 at 3.28 and 1 at 3.34 Å)", "Pd2": "8 Sc (4 at 2.83 and 4 at 2.86 Å) and 5 Pd (1 at 3.27 and 4 at 3.28 Å)"}, "shortest_distances_of_other_pairs_Å": {"Hf–Pd": 3.85}, "lowest_mixture_of_other_formulas": [{"formula": "ScPd", "space_group": "Pm-3m", "share_of_atoms": 0.6, "formation_energy_eV_per_atom": -0.908, "structure_is_from": "the Materials Project"}, {"formula": "Sc2Pd", "space_group": "Fd-3m", "share_of_atoms": 0.3, "formation_energy_eV_per_atom": -0.662, "structure_is_from": "the Materials Project"}, {"formula": "Hf", "share_of_atoms": 0.1}], "energy_above_that_mixture_meV_per_atom": 38}, "notes_on_the_results": {"notes": ["No lower state came from starting with parallel spins."]}, "run_times": {"relaxation_and_ground_state": ["The learned potential PET-MAD, first guess at the structure, which DFT may not use (10 atoms): 16 s on 4 vCPUs (AMD EPYC).", "r²SCAN single point, 5 runs (10 atoms): from 10 s (162 k-points, light settings) to 19 s (484 k-points) on 4 vCPUs (AMD EPYC), summing to 73 s.", "r²SCAN relaxation (10 atoms, 256 k-points, 4 steps): 10 s on 16 vCPUs (AMD EPYC).", "r²SCAN single point with band energies (10 atoms, 288 k-points, bands at 141 k-points): 14 s on 16 vCPUs (AMD EPYC).", "r²SCAN single point with density of states (10 atoms, 98 k-points, 784-point k-mesh for the density of states): 19 s on 4 vCPUs (AMD EPYC).", "r²SCAN+SOC single point with density of states (10 atoms, 98 k-points, 784-point k-mesh for the density of states): 23 s on 16 vCPUs (AMD EPYC).", "Together these used 20 vCPU-minutes."]}}